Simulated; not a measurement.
{"formula": "CsNa2BS3", "space_group": "Pmmn", "property": "Bader charges", "method": {"name": "r²SCAN+rVV10, with Bader's analysis of the density", "program": "our DFT code", "known_error": "In our tests on over 100 crystals, our DFT code's and VASP's mean charges of an element differed by 0.01 e in the median, and by about 0.3 e at most, in perchlorates, where our DFT code's match a calculation with all the electrons."}, "notes": ["A Bader charge is not an oxidation state: in a salt it's usually smaller, and in an alloy it also counts how the atoms share the space.", "Our own script averages the atoms' charges, and gives any maximum of the density on a bond between two like atoms of a non-metal or metalloid to those atoms.", "The remaining notes are on the crystal's structure and ground state.", "The gap in r²SCAN+rVV10 is typically 20 to 30% too narrow, by our tests."], "values": {"mean_charges_e": {"Cs": 0.81, "Na": 0.85, "B": 1.74, "S": -1.42}, "mean_basin_volumes_Å3": {"Cs": 38.8, "Na": 9.5, "B": 4.5, "S": 36.4}}, "structure": {"origin_choice": 2, "cell": {"a": 7.005, "b": 7.283, "c": 6.72}, "sites": [["Cs", "2a", 0.25, 0.25, 0.1111], ["Na", "4e", 0.25, 0.5265, 0.6278], ["B", "2b", 0.25, 0.75, 0.2258], ["S", "2b", 0.25, 0.75, 0.9564], ["S", "4f", 0.5259, 0.25, 0.6324]], "relaxed_in": "r²SCAN+rVV10", "starting_structure": "a calculated one, made by putting other elements into a structure from the Materials Project or the Crystallography Open Database and relaxing it with the learned potential PET-OMat"}, "ground_state": {"method": "r²SCAN+rVV10", "program": "our DFT code", "energy_above_hull_meV_per_atom": 0, "magnetic_order": "none"}, "run_times": {"this_property": ["Our DFT code, r²SCAN+rVV10 single point with Bader charges (14 atoms, 108 k-points): 34 s on 4 vCPUs (Intel Xeon)."]}}